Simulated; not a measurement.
{"subject": "Diffusion of one Rh adatom at an A step (with a square microfacet) of Ni(111)", "series": ["Adatoms at an A step (with a square microfacet) of Ni(111), in which the adatom changes", "Rh adatoms at an A step (with a square microfacet) of metals' close-packed faces, in which the substrate's metal changes"], "substrate": "The cell has Ni₈₀ and one adatom, in 10.05 × 10.36 Å at 90°, and is 24.1 Å high. It was cut from the fcc crystal (a = 3.554 Å in RPBE), with close-packed rows along x, and its lowest 40 atoms are held. The slab is the vicinal (3 2 2) face, whose straight steps have no kinks and lie only four or five rows apart. In RPBE the slab's moments of over 0.3 μB are all parallel. The clean slab was relaxed in each semilocal method, also from one random shake, which found nothing lower by over 0.02 eV. No other reconstruction was tried, whatever the real face does.", "method": {"RPBE": "Plane-wave PAW in the DFT code, with a cutoff of 420 eV (the middle of a smooth one), 3 × 3 k-points centred on Γ, Gaussian smearing of 0.15 eV extrapolated to zero, and a dipole correction. Spin is collinear, with a free moment. Each site and saddle is converged to 0.03 eV/Å on DFT's own forces, and each saddle's DFT curvature along its path is negative or nearly zero, unless a doubt says otherwise. Forces had an SCF tolerance of 1e-6 eV an atom, which is looser than the default. Each energy had the default, and the program's search for lower electronic states. In a magnetic slab that search keeps the order of the slab's moments.", "r²SCAN+rVV10": "Converged in the same way at its own lattice constant (-2.5%), with a cutoff of 510 eV. It had a search of its own, from RPBE's paths. Its search took in a site that another search had found, and that proved lower in this method.", "search": "The learned potential PET-OMat-S v1.0.0, corrected to this case's 32 RPBE points, proposed the structures. From 18 unlike places it found 5 sites and traced 3 paths between sites, and 2 exchanges with one surface atom, of which DFT followed the lowest if it came within about 0.6 eV of the hops. Every energy here is DFT's, but which sites a saddle joins, and the stability of each point in other directions, rest on that corrected potential.", "left_out": "The energies have no zero-point or thermal part, and no spin–orbit coupling. The cell is neutral, and the surface has no defects but those named."}, "known_errors": ["Against 5 measured barriers along steps, r²SCAN+rVV10's median error is 35% (0.27 eV), and against 10 measured Ehrlich–Schwoebel barriers it is 0.15 eV (120% of their mean size), with 0.68 eV the worst. PBEsol's are 39% and 136%, and RPBE's 30% and 98%. Always guessing the median measured value would err by 18% and 0.05 eV (44%), so both miss our marks. It was noticed afterwards that one measured descent probably counts from a trap at the step's brink. Counted so, r²SCAN+rVV10's median error falls to 0.10 eV (85%), which still misses. Real steps have kinks, at which descent can be easier. On flat faces, mostly of metals, r²SCAN+rVV10's barriers have a median error of 26% against 87 measurements, which misses our mark of 20%.", "Against 26 measured adsorption energies of metal atoms, nearly all on metals, r²SCAN+rVV10's median error is 26% (0.53 eV; always guessing the measured median gives 15%), and it binds too strongly in 21. That misses our mark of 10%.", "A harder search from other starts, begun on another potential, was made for 7 random cases of this sort (1 slower one had not ended, and may do worse). It changed none of 27 barriers by over 0.03 eV, and 1 more had a value in only one of the searches. Rearranged structures are only met by chance, and it met one over 0.1 eV below the usual search's lowest in none of those cases.", "In 4 random cases at steps, one more layer with a finer k-mesh and more vacuum changed barriers by a mean of 0.02 eV (4% of their mean size) and at most 0.05 eV, and adsorption energies by a mean of 0.01 eV (1% or less of their mean size) and at most 0.01 eV. It changed one case's Ehrlich–Schwoebel barriers by more, from +0.09 to -0.06 eV by a hop, and from -0.07 to -0.16 by exchange. Wider terraces weren't tried. "], "meanings": "An adsorption energy is from the clean slab and the free atom, and is negative where the atom binds. The terrace's hop runs along the step, between the first and second rows behind the edge's own. A barrier for descending counts from the lowest site at the brink, or from the terrace's if the brink has none. An Ehrlich–Schwoebel barrier is the descent's saddle less that of the terrace's hop. In an exchange the adatom takes the place of an atom of the edge, and pushes it out to the step's foot. Exchange on the terrace and along the foot isn't covered, though on some (100) faces it is the terrace's easier move.", "energies_eV": {"barrier for hopping on the terrace": {"RPBE": 0.038, "r²SCAN+rVV10": 0.099}, "barrier for hopping along the step's foot": {"RPBE": 0.51, "r²SCAN+rVV10": 0.581}, "barrier for descending by a hop": {"RPBE": 0.693, "r²SCAN+rVV10": 0.718}, "Ehrlich–Schwoebel barrier, by a hop": {"RPBE": 0.558, "r²SCAN+rVV10": 0.625}, "barrier for descending by exchange": {"RPBE": 0.193, "r²SCAN+rVV10": 0.13}, "Ehrlich–Schwoebel barrier, by exchange": {"RPBE": 0.057, "r²SCAN+rVV10": 0.037}, "energy at the step's foot, from the terrace": {"RPBE": -1.065, "r²SCAN+rVV10": -1.312}, "adsorption energy at the step's foot": {"RPBE": -4.626, "r²SCAN+rVV10": -5.412}}, "rates_per_second": {"about": "At 25, 100, 250 and 400 °C, for crossing one copy of that saddle from the site that its barrier counts from, by transition-state theory with no tunnelling or recrossing. Every method takes RPBE's prefactors, which treat the adatom alone, on a held slab, as a quantum harmonic oscillator. The prefactors haven't been checked against measurements, and an error of 0.1 eV in a barrier changes a rate 49-fold at 25 °C and 5.6-fold at 400 °C.", "hopping on the terrace": {"prefactor": "1.9e12, 1.9e12, 1.9e12, 1.9e12 (from vibrations of 2.4, 2.6 and 5.3 THz at the site, and 3.2 and 5.4 THz across the saddle)", "RPBE": "4.3e11, 5.8e11, 8.1e11, 9.8e11", "r²SCAN+rVV10": "4.0e10, 8.7e10, 2.1e11, 3.4e11"}, "hopping along the step's foot": {"prefactor": "3.6e12, 3.5e12, 3.5e12, 3.5e12 (from vibrations of 3.1, 3.7 and 4.8 THz at the site, and 3.1 and 5.0 THz across the saddle)", "RPBE": "8.5e3, 4.6e5, 4.3e7, 5.4e8", "r²SCAN+rVV10": "5.4e2, 5.0e4, 8.9e6, 1.6e8"}, "descending by a hop": {"prefactor": "2.1e12, 2.1e12, 2.1e12, 2.1e12 (from vibrations of 2.5, 2.8 and 5.5 THz at the site, and 3.3 and 5.2 THz across the saddle)", "RPBE": "4.1e0, 9.3e2, 4.5e5, 1.4e7", "r²SCAN+rVV10": "1.6e0, 4.3e2, 2.6e5, 8.9e6"}, "descending by exchange": {"prefactor": "1.9e12, 1.9e12, 1.9e12, 1.9e12 (assumed to be that for hopping on the terrace, so these rates may be tenfold off or more)", "RPBE": "1.0e9, 4.7e9, 2.6e10, 6.8e10", "r²SCAN+rVV10": "1.2e10, 3.3e10, 1.1e11, 2.0e11"}}, "sites_and_saddles_in_RPBE": {"terrace site": {"nearest_neighbours_A": "3 Ni at 2.38", "distance_beyond_the_edge's_row_A": -2.77, "height_over_the_edge's_row_A": 1.91, "most_displaced_atom_of_the_slab": "Ni, by 0.09 Å", "adatom's_Bader_charge_e": -0.12, "adatom's_Hirshfeld_moment_muB_along_the_top_layer's": 1.27, "change_in_the_work_function_eV": -0.34, "atoms_around_the_adatom_A": "Rh 0.00 0.00 0.00; Ni 1.33 -1.06 -1.66; Ni -1.33 -1.06 -1.66; Ni 0.00 1.15 -2.09; Ni 0.00 -3.07 -1.30; Ni 2.52 1.10 -2.08; Ni -2.52 1.10 -2.08; Ni 0.00 -0.74 -3.81"}, "saddle on the terrace": {"energy_over_the_terrace_site_eV": 0.038, "nearest_neighbours_A": "2 Ni at 2.33, 1 Ni at 2.69, 1 Ni at 2.73", "distance_beyond_the_edge's_row_A": -3.18, "height_over_the_edge's_row_A": 1.89, "most_displaced_atom_of_the_slab": "Ni, by 0.17 Å", "adatom's_Bader_charge_e": -0.13, "adatom's_Hirshfeld_moment_muB_along_the_top_layer's": 1.24, "change_in_the_work_function_eV": -0.33, "adatom's_rough_share_of_the_motion_along_the_path": 0.95, "atoms_around_the_adatom_A": "Rh 0.00 0.00 0.00; Ni 0.72 0.79 -2.07; Ni -0.68 -1.55 -1.61; Ni -1.79 0.67 -1.89; Ni 1.85 -1.36 -1.48; Ni -0.59 2.84 -2.43; Ni 0.66 -3.53 -1.22; Ni -3.14 -1.43 -1.58; Ni 3.20 0.71 -2.01; Ni 0.66 -1.13 -3.72"}, "site at the brink": {"energy_over_the_terrace_site_eV": -0.097, "nearest_neighbours_A": "2 Ni at 2.37, 1 Ni at 2.38", "distance_beyond_the_edge's_row_A": -0.68, "height_over_the_edge's_row_A": 1.87, "most_displaced_atom_of_the_slab": "Ni, by 0.10 Å", "adatom's_Bader_charge_e": -0.17, "adatom's_Hirshfeld_moment_muB_along_the_top_layer's": 1.23, "change_in_the_work_function_eV": -0.29, "atoms_around_the_adatom_A": "Rh 0.00 0.00 0.00; Ni -0.02 1.11 -2.09; Ni 1.29 -1.10 -1.65; Ni -1.31 -1.09 -1.65; Ni 2.49 1.03 -2.03; Ni -2.52 1.04 -2.04; Ni -0.01 -0.84 -3.76"}, "saddle of the descent by a hop": {"energy_over_the_terrace_site_eV": 0.596, "nearest_neighbours_A": "2 Ni at 2.30", "distance_beyond_the_edge's_row_A": 0.97, "height_over_the_edge's_row_A": 1.64, "most_displaced_atom_of_the_slab": "Ni, by 0.11 Å", "adatom's_Bader_charge_e": -0.08, "adatom's_Hirshfeld_moment_muB_along_the_top_layer's": 1.38, "change_in_the_work_function_eV": -0.3, "adatom's_rough_share_of_the_motion_along_the_path": 0.95, "atoms_around_the_adatom_A": "Rh 0.00 0.00 0.00; Ni -1.35 0.60 -1.76; Ni 1.35 0.59 -1.76; Ni 0.00 2.66 -2.12; Ni -1.26 -1.31 -3.34; Ni 1.26 -1.31 -3.34; Ni 0.00 0.81 -3.85"}, "saddle of the descent by exchange": {"energy_over_the_terrace_site_eV": 0.096, "nearest_neighbours_A": "1 Ni at 2.32, 1 Ni at 2.40, 1 Ni at 2.49, 1 Ni at 2.56", "distance_beyond_the_edge's_row_A": -0.54, "height_over_the_edge's_row_A": 1.38, "most_displaced_atom_of_the_slab": "Ni, by 1.23 Å, with its neighbours 1 Ni at 2.23, 1 Rh at 2.32, 1 Ni at 2.33, 1 Ni at 2.54 Å", "adatom's_Bader_charge_e": -0.22, "adatom's_Hirshfeld_moment_muB_along_the_top_layer's": 1.13, "change_in_the_work_function_eV": -0.18, "adatom's_rough_share_of_the_motion_along_the_path": 0.36, "atoms_around_the_adatom_A": "Rh 0.00 0.00 0.00; Ni -0.80 -1.87 -1.12; Ni 1.06 1.38 -1.66; Ni -1.45 1.28 -1.56; Ni 2.15 -0.76 -1.17; Ni -2.84 -0.74 -1.18; Ni 1.03 -0.61 -3.28; Ni -1.45 -0.62 -3.24; Ni -0.21 3.42 -2.04; Ni -0.21 1.55 -3.75; Ni 3.54 1.29 -1.62; Ni -0.12 -2.82 -3.02"}, "site at the step's foot": {"energy_over_the_terrace_site_eV": -1.065, "nearest_neighbours_A": "2 Ni at 2.46, 1 Ni at 2.48, 1 Ni at 2.49, 1 Ni at 2.54", "distance_beyond_the_edge's_row_A": 2.19, "height_over_the_edge's_row_A": 0.07, "most_displaced_atom_of_the_slab": "Ni, by 0.07 Å", "adatom's_Bader_charge_e": -0.18, "adatom's_Hirshfeld_moment_muB_along_the_top_layer's": 1.09, "change_in_the_work_function_eV": -0.11, "atoms_around_the_adatom_A": "Rh 0.00 0.00 0.00; Ni 1.30 0.19 -2.08; Ni -1.30 0.19 -2.08; Ni 1.27 2.08 -0.46; Ni -1.27 2.08 -0.46; Ni 0.00 -1.92 -1.65; Ni 0.00 2.34 -2.56; Ni 2.52 -1.93 -1.69; Ni -2.52 -1.93 -1.69"}, "saddle along the step's foot": {"energy_over_the_terrace_site_eV": -0.555, "nearest_neighbours_A": "1 Ni at 2.35, 1 Ni at 2.49, 2 Ni at 2.53", "distance_beyond_the_edge's_row_A": 2.62, "height_over_the_edge's_row_A": -0.02, "most_displaced_atom_of_the_slab": "Ni, by 0.20 Å", "adatom's_Bader_charge_e": -0.14, "adatom's_Hirshfeld_moment_muB_along_the_top_layer's": 1.14, "change_in_the_work_function_eV": -0.12, "adatom's_rough_share_of_the_motion_along_the_path": 0.88, "atoms_around_the_adatom_A": "Rh 0.00 0.00 0.00; Ni 0.00 0.67 -2.25; Ni 0.00 2.44 -0.50; Ni -1.26 -1.48 -1.62; Ni 1.26 -1.48 -1.62; Ni -2.51 0.63 -2.03; Ni 2.51 0.63 -2.03; Ni -2.51 2.54 -0.47; Ni 2.51 2.54 -0.47; Ni 0.00 -3.63 -1.26; Ni -1.27 2.78 -2.57; Ni 1.27 2.78 -2.57; Ni 0.00 -1.18 -3.85"}}, "clean_surface": {"work_function_eV": {"RPBE": 4.68, "r²SCAN+rVV10": 4.78}, "largest_Hirshfeld_moment_of_an_atom_muB": {"RPBE": 0.77, "r²SCAN+rVV10": 0.92}}, "free_atom": {"moment_muB": {"RPBE": 3.0, "r²SCAN+rVV10": 3.0}}, "run_times": ["r²SCAN+rVV10 relaxation of a bulk metal in the DFT code (1 atoms): 9 s on 8 vCPUs (AMD EPYC).", "r²SCAN+rVV10 relaxation of a clean slab (80 atoms): 1,512 s on 16 vCPUs (Intel Xeon 6975P-C).", "RPBE relaxation of a bulk metal in the DFT code (1 atoms): 8 s on 8 vCPUs (AMD EPYC).", "RPBE relaxation of a clean slab, 2 runs (80 atoms): 69 to 337 s each on 16 vCPUs (AMD EPYC).", "search for sites and paths on the learned potential PET-OMat-S v1.0.0 (81 atoms): 118 s on 8 vCPUs (Intel Xeon).", "RPBE single points that steer the search in the DFT code, 7 runs (81 atoms): 11 to 15 s each on one H100.", "search for sites and paths on the learned potential PET-OMat-S v1.0.0, corrected to the DFT points so far, 8 runs (81 atoms): 123 to 252 s each on 8 vCPUs (AMD EPYC, Intel Xeon).", "RPBE points that settle a minimum, and its search for lower states, in the DFT code, 4 runs (81 atoms): 32 to 45 s each on one H100.", "RPBE points that settle a saddle, and its search for lower states, in the DFT code, 4 runs (81 atoms): 30 to 44 s each on one H100.", "RPBE single point of a clean slab, with the search for lower states, in the DFT code (80 atoms): 314 s on 16 vCPUs (AMD EPYC).", "RPBE states of a free atom in the DFT code (1 atoms): 13 s on 8 vCPUs (AMD EPYC).", "RPBE single points for the adatom's vibrations in the DFT code, 6 runs (81 atoms): 30 to 35 s each on one H100.", "r²SCAN+rVV10 single point of a clean slab, with the search for lower states, in the DFT code (80 atoms): 855 s on 16 vCPUs (Intel Xeon).", "r²SCAN+rVV10 states of a free atom in the DFT code (1 atoms): 51 s on 8 vCPUs (AMD EPYC).", "r²SCAN+rVV10 points that settle a minimum, and its search for lower states, in the DFT code, 4 runs (81 atoms): 44 to 109 s each on one H100.", "r²SCAN+rVV10 points that settle a saddle, and its search for lower states, in the DFT code, 4 runs (81 atoms): 55 to 71 s each on one H100.", "r²SCAN+rVV10 single points that steer the search in the DFT code (81 atoms): 16 s on one H100."]}